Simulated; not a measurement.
{"title": "Selective deposition: ZnEt₂ [diethylzinc] on a layer of the inhibitor aniline on amorphous Al₂O₃ with 7.2 OH per nm²", "layer": {"each_molecule_binds_by": "aniline + OH* → C₆H₆N* + H₂O", "molecules_in_the_full_cell": 5, "molecules_per_nm2": 4.5, "note": "The layer is taken as given here, whether or not it would form and last at a process's temperature."}, "notation": "A star marks what is bound to the surface, and an inhibitor's group is written as its formula in square brackets.", "series": [{"series": "Selective deposition: ZnEt₂ [diethylzinc] on a layer of aniline on each surface", "what_changes": "the surface"}, {"series": "Selective deposition: each precursor on a layer of aniline on amorphous Al₂O₃ with 7.2 OH per nm²", "what_changes": "the precursor"}, {"series": "Selective deposition: ZnEt₂ [diethylzinc] on a layer of each inhibitor on amorphous Al₂O₃ with 7.2 OH per nm²", "what_changes": "the inhibitor"}], "method": {"slab": "The slab was cut from a glass that the learned potential PET-MAD-S 1.6 quenched from the melt, and that r²SCAN+rVV10 relaxed to zero stress. Its lower part is held, and carries three split water molecules. That potential placed the water, and annealed the slab, and r²SCAN+rVV10 then chose among several forms. Learned potentials proposed the layer's packing. For this record DFT relaxed all but the 52 held atoms of the slab's 166 (Al₃₆C₃₀H₃₉N₅O₅₆), in a periodic cell of 10.36 by 10.70 Å at 90° (1.11 nm²) that is 32.5 Å high. Those atoms and that height are the full layer's.", "dft": "Plane-wave PAW DFT, with a cutoff of 540 eV (around which the plane waves fade out), the Γ point alone, Gaussian smearing of 0.01 eV and a dipole correction. Each gas is one molecule in a box, at the same cutoff. Structures were converged on r²SCAN+rVV10's own forces, to 0.05 eV/Å, or at worst 0.1, unless a doubt says otherwise, by our optimiser, in which a learned potential only chooses the next point. Each energy is then a single point with a search for lower electronic states, magnetic ones included. The values in HSE06-D3(BJ), optB88-vdW, rev-vdW-DF2 and ωB97M-V are such single points on r²SCAN+rVV10's structures, and not those methods' own minima or saddles.", "search": "The structures were proposed by the potential PET-MAD (PET-MAD-S 1.6, learned from r²SCAN without spin), with D3(BJ) added. For binding, the whole precursor was dropped on the layer from up to 32 starts, and the lowest were briefly annealed with the layer. A reaction's own start counts as bound too, unless the potential's way in to it has a hump that would hinder it. A lower start behind such a hump is noted, or listed as a reaction if it binds by over 1.8 eV. Each search's energies count from the lowest, in DFT, of a few forms of the layer alone, among them any lower one that it had itself made. These reactions were searched, unless a note says otherwise: the sort that is fastest on the clean face and up to two others, at the roomiest places that the layer leaves, and the likeliest of a few sorts of attack on the inhibitor. For each, the precursor was lowered into the layer from up to 32 starts, held with its bonds half made, and annealed. The lowest structures were climbed to saddles, or scanned along those bonds. Where the top was low, the precursor was also drawn back out by stages, to look for a higher point on its way in. DFT then converged the best path's top and its products, but didn't follow the path between them. A saddle has a negative curvature in DFT along the reacting bonds, and may have soft unstable motions besides. Where none was reached, the top is a structure that springs held, without the springs' energy, which can lie above or below the true saddle. Where the way in has a top too, the values are for the one whose free energy at 500 K is estimated to be higher, and each rate takes whichever is higher by its own method and temperature. A second learned potential also annealed some of the best structures, and its structure is used where DFT found that clearly lower. Where that had lowered a saddle much, its products were also relaxed from there, and are given if they're clearly lower. A lower pose or path, or another reaction altogether, may exist.", "states": "All of these are r²SCAN+rVV10's, unless a key names another method. An atom's number is its place in the cell, and a bonded neighbour is any atom within about 1.3 times the sum of the covalent radii, which at a saddle can be a mere contact. Energies count from the surface before the step, with any arriving gas far away. A slab's gap and edges are those of the whole thin slab at its k-points, surface states and underside included, so they aren't the material's own. The dipole is the whole cell's, and is positive where its positive end is on top. The room above a site is the mean distance to the inhibitors' nearest heavy atom from points 1.5, 3 and 4.5 Å above it, each counted up to 6 Å. Positions are those of the precursor and the atoms that hold it, with the vacuum along +z.", "rates": "Rates are by transition-state theory, from each named method's energies on r²SCAN+rVV10's structures, with a value for each temperature. The spread is the range of the methods' logarithms. rev-vdW-DF2 and optB88-vdW are close kin, so their agreement shows little. Gases are ideal, with their translation, rigid rotation, symmetry number and spin. Calculated vibrations are r²SCAN+rVV10's harmonic ones, of the whole molecule and of the surface's light atoms that it engages. A small imaginary one counts as real, and any under 50 cm⁻¹ is raised to that. Estimated vibrations come from a rule of ours, which turns a gas's rigid motions into soft vibrations and is fitted to calculated ones, so their prefactors are only typical ones. On 919 calculated states, most of them outside that fit, it misses the free energy's thermal part by 12% on average (about 13-fold in a rate at 280 °C), and by far more with bulky ligands, so it's shifted to match a like calculated state where there is one. For a bulky precursor that is bonded or reacting on an insulator's layer, that shift instead comes from fits of ours to how tightly its structure is held, made on about 4,000 calculated states. With each face left out in turn, they miss those states' thermal part by 5% on average (about threefold in a rate at 250 °C). They're less sure in the most crowded states, and at a top that is no saddle. Every site is taken to cover 0.2 nm², to match the calculated one, to ignore its neighbours and to trap each molecule that strikes it while it's empty. Desorption follows from that by detailed balance. “At once” marks a constant over kT/h, about 10¹³ s⁻¹, where this theory fails and no spread is given. A reaction's rate is how fast an unreacted site is converted for good, if that were its only reaction. A product can fall back until its by-product leaves, or until a further step uses it up, which is assumed to take a second. Only the time that a site spends unreacted is counted, so a rate can exceed that step's. The rate includes the wait for a molecule, so it can't exceed the collisions, and methods that all reach that limit may still differ on the barrier. Tunnelling, other conformers and a weakly bound molecule's free gliding are left out, so the spread isn't the whole error. These are single steps on an ideal face, and not rates of growth."}, "known_errors": ["This method's transition states missed our check against measurements: r²SCAN+rVV10 put 18 of 19, mostly of small molecules on silicon and metals, lower against the gas than experiments do, and was off by 0.38 eV on average (76% of their mean size, or 3.7 decades in a rate at 250 °C), and rev-vdW-DF2 by 0.30 eV (59%). A second check judged r²SCAN+rVV10's mean errors by pass marks that we fixed beforehand. Its measurements are mostly of small molecules, and its desorptions mostly of weakly bound ones, near 200 K. The 55 free-energy barriers to desorption from metals were 22% off, mostly too high, which passes, but is no better than guessing one value for all (rev-vdW-DF2 was 30% off, mostly too low, and misses). Without Au and Ag r²SCAN+rVV10's error is 32%, which would miss. The 31 on bare oxides and graphite were 18% off, which passes (rev-vdW-DF2 was 29% off, and misses). The 20 prefactors of desorption were 1.5 decades off, mostly too high, which only just passes, but is no better than guessing one value for all. The 16 free-energy barriers to a first reaction on metals were 26% off, mostly too low, which misses (rev-vdW-DF2 was 26% off, mostly too low, and misses). The 14 free-energy barriers to a layer's decomposition on metals were 51% off, mostly too high, which misses, and is no better than guessing one value for all (rev-vdW-DF2 was 50% off, and misses). The worst was four times too high, in a perfect layer that left its fragments no free site, and 3 more layers gave no value. The 10 chances that a precursor reacts at a collision were 4.2 decades off, too high in 8, which misses, and is no better than guessing one value for all (rev-vdW-DF2 was 4.0 decades off, too high in 8, and misses). About half of those references are our estimates from the dose that saturates a face, whereas the calculation is for its best site. The 12 chances that H₂ or CH₄ reacts at a collision with a metal were 1.6 decades off, too high in 12, which passes (rev-vdW-DF2 was 1.0 decades off, too high in 10, and passes). The 43 full layers' densities were 27% off, which misses. On metals the outcome was right for 42 of 43 molecules that react on heating, and 18 of 27 that leave whole, which misses. Another 5 of its slowest cases hadn't ended. No rate was checked for a precursor of Mo, Ru or Hf, on a native oxide, or for any precursor on a layer.", "The layer is one packing in a small periodic cell, on an ideal slab, and a missing molecule repeats in every cell. A real layer has a range of gaps, and boundaries and dirt, and can spread aside to make room. A co-reactant can also change it, as by hydrolysing a silane's remaining ligands. So these numbers don't say whether a real film grows. No barrier in a layer has been checked against a measurement.", "Forty cases on layers were searched again, from another seed and with twice the effort. In r²SCAN+rVV10, 76 bound states moved by 0.06 eV on average (5% of the binding), and three were lower by 0.2 to 0.9 eV. 126 reactions' tops moved by 0.15 eV (13% of their mean distance from the gas's level): 12 were lower by 0.2 to 1.3 eV, and 14 higher by 0.2 to 1.0. So the fastest rate at 250 °C moved over a hundredfold on 17 of 75 faces. Both searches share their potentials and their rules for sites, and can miss the same path.", "Outside the rates, energies are electronic ones, extrapolated to no smearing, with no zero-point, thermal or entropy terms and no spin–orbit coupling. They hold for this slab and coverage, and the slab's size wasn't varied for this case.", "These are calculated steps on ideal slabs, and no forecast of whether or where a film grows, even where the methods agree. A rule that we built on such steps called 22 of 50 published cases of selective deposition rightly (44%), where always saying “no selectivity” gets 25.", "The Al₂O₃ slab isn't in its lowest form. The values here count from the slab as it was prepared, unless they say otherwise."], "doubts": ["This is one patch of 1.1 nm² of one glass, whose sites differ from each other and from other patches'."], "on_the_full_layer": {"the_layer_alone": {"room_above_the_roomiest_site_Å": 2.6, "gap_eV": {"r²SCAN+rVV10": 2.14, "HSE06-D3(BJ)": 2.75}, "band_edges_from_the_vacuum_eV": {"r²SCAN+rVV10": {"highest_filled": -4.69, "lowest_empty": -2.55}, "HSE06-D3(BJ)": {"highest_filled": -5.05, "lowest_empty": -2.3}}, "dipole_e_Å": -0.52}, "binding": {"value": {"quantity": "adsorption energy of the whole precursor, which is negative where it binds", "eV": {"r²SCAN+rVV10": -0.5, "HSE06-D3(BJ)": -0.5, "optB88-vdW": -0.59, "rev-vdW-DF2": -0.4, "ωB97M-V": -0.54}, "agreement": "The slab's 5 methods with dispersion agree on the sign, and span 0.19 eV, or 38% of r²SCAN+rVV10's value."}, "held_by": "no bond or hydrogen bond, going by distances", "shortest_distances_Å": {"its Zn to an inhibitor's H": 2.64}, "height_of_its_Zn_above_the_undisturbed_layer's_highest_heavy_atom_Å": 1.6, "bader_charge_of_the_bound_molecule_e": 0.0}, "reactions": [{"sort": "exchange of its Et with the face's O–H", "equation": "O–H* + ZnEt₂ → O–ZnEt* + C₂H₆", "outcome": "DFT converged a saddle, which in the learned potential leads from the whole precursor to the products. On the way in between the inhibitors, the potential found no hump that lay above both its own top of the reaction and a level 1.1 eV under the gas.", "values": [{"quantity": "energy of the saddle, from the layer and the gas apart", "eV": {"r²SCAN+rVV10": 1.36, "HSE06-D3(BJ)": 1.51, "optB88-vdW": 1.51, "rev-vdW-DF2": 1.74, "ωB97M-V": 1.37}, "agreement": "The slab's 5 methods with dispersion agree on the sign, and span 0.38 eV, or 28% of r²SCAN+rVV10's value."}, {"quantity": "barrier, from the bound precursor to the saddle", "eV": {"r²SCAN+rVV10": 1.86, "HSE06-D3(BJ)": 2.01, "optB88-vdW": 2.1, "rev-vdW-DF2": 2.14, "ωB97M-V": 1.91}, "agreement": "The slab's 5 methods with dispersion span 0.28 eV, or 15% of r²SCAN+rVV10's value."}, {"quantity": "that top less the same reaction's on the clean face, each from its own reactants apart, in its own cell and at its own best site, which needn't be the same one", "eV": {"r²SCAN+rVV10": 2.07, "HSE06-D3(BJ)": 2.15, "optB88-vdW": 2.14, "rev-vdW-DF2": 2.16, "ωB97M-V": 1.94}, "agreement": "The slab's 5 methods with dispersion agree on the sign, and span 0.22 eV, or 11% of r²SCAN+rVV10's value."}, {"quantity": "reaction energy with all the products on the surface, from the layer and the gas apart", "eV": {"r²SCAN+rVV10": -1.15, "HSE06-D3(BJ)": -1.17, "optB88-vdW": -1.1, "rev-vdW-DF2": -0.83, "ωB97M-V": -1.35}, "agreement": "The slab's 5 methods with dispersion agree on the sign, and span 0.52 eV, or 45% of r²SCAN+rVV10's value."}, {"quantity": "reaction energy with its last product in the gas, from the layer and the gas apart", "eV": {"r²SCAN+rVV10": -0.93, "HSE06-D3(BJ)": -0.93, "optB88-vdW": -0.79, "rev-vdW-DF2": -0.62, "ωB97M-V": -1.1}, "agreement": "The slab's 5 methods with dispersion agree on the sign, and span 0.48 eV, or 52% of r²SCAN+rVV10's value."}], "states": [{"state": "the reaction's top", "energy_eV": 1.36, "lengths_Å": {"H100–C176": 1.41, "Zn167–O69": 3.04, "O69–H100": 1.3, "Zn167–C176": 2.03, "Zn167–O85": 3.15}, "height_of_its_Zn_above_the_undisturbed_layer's_highest_heavy_atom_Å": -3.3, "bonded_neighbours_Å": {"O69": "Al79 1.75, Al68 1.76", "O85": "Al82 1.77, Al68 1.85, Al62 1.88", "H100": "none", "Zn167": "C169 1.92, C176 2.03, C175 2.41", "C176": "H181 1.09, H180 1.09, C175 1.56, Zn167 2.03"}, "bader_charges_e": {"O69": -1.6, "O85": -1.73, "H100": 0.42, "Zn167": 0.9, "C176": -0.43}, "gap_eV": {"r²SCAN+rVV10": 2.39, "HSE06-D3(BJ)": 3.02}, "dipole_e_Å": -0.18}, {"state": "the products on the surface", "energy_eV": -1.15, "lengths_Å": {"H100–C176": 1.09, "Zn167–O69": 2.04, "O69–H100": 7.19, "Zn167–C176": 5.93, "Zn167–O85": 3.76}, "height_of_its_Zn_above_the_undisturbed_layer's_highest_heavy_atom_Å": -4.3, "bonded_neighbours_Å": {"O69": "Al79 1.74, Al68 1.76, Zn167 2.04", "O85": "Al82 1.76, Al68 1.85, Al62 1.86", "H100": "C176 1.09", "Zn167": "C169 1.97, N102 2.01, O69 2.04", "C176": "H100 1.09, H181 1.09, H180 1.09, C175 1.52"}, "bader_charges_e": {"O69": -1.64, "O85": -1.72, "H100": -0.01, "Zn167": 1.01, "C176": 0.05}, "gap_eV": {"r²SCAN+rVV10": 2.5, "HSE06-D3(BJ)": 3.15}, "dipole_e_Å": -0.28}, {"state": "the surface without what leaves", "energy_eV": -0.93, "lengths_Å": {"Zn167–O69": 2.04, "Zn167–O85": 3.77}, "height_of_its_Zn_above_the_undisturbed_layer's_highest_heavy_atom_Å": -4.3, "bonded_neighbours_Å": {"O69": "Al79 1.74, Al68 1.76, Zn167 2.04", "O85": "Al82 1.76, Al68 1.85, Al62 1.86", "Zn167": "C169 1.97, N102 2.01, O69 2.04"}, "bader_charges_e": {"O69": -1.64, "O85": -1.72, "Zn167": 1.01}, "gap_eV": {"r²SCAN+rVV10": 2.5, "HSE06-D3(BJ)": 3.14}, "dipole_e_Å": -0.26}], "positions_Å": {"the reaction's top": "Al62 5.97 3.39 13.72; Al68 3.49 2.60 13.85; O69 2.96 3.85 14.97; Al79 2.33 5.36 14.35; Al82 5.40 0.26 14.03; O85 5.09 1.94 14.51; H100 3.15 3.74 16.25; Zn167 4.00 2.39 17.43; C168 4.80 0.44 19.33; C169 4.58 0.61 17.82; H170 4.09 1.01 19.92; H171 5.79 0.77 19.61; H172 4.69 -0.61 19.62; H173 5.49 0.37 17.27; H174 3.79 -0.08 17.49; C175 3.19 3.95 19.08; C176 3.24 4.27 17.56; H177 2.19 3.62 19.37; H178 3.44 4.85 19.64; H179 3.89 3.19 19.45; H180 3.97 5.05 17.36; H181 2.25 4.65 17.31"}}, {"sort": "an attack at the N that anchors the inhibitor, with a ligand going to the face's Al", "equation": "[C₆H₆N]* + ZnEt₂ → Et* + [C₆H₆N]ZnEt"}], "not_searched": ["The clean face's reaction ZnEt₂ → ZnEt* + Et* wasn't searched here."], "rates": {"celsius": [150, 250, 350], "gas_pressure_Pa": 10, "log10_collisions_with_a_site_per_second": [4.4, 4.3, 4.3], "the_whole_molecule": {"vibrations": "estimated", "entropy_of_adsorption_J_per_mol_K_at_250_C_and_1_bar": -170, "desorption": {"log10_rate_constant_per_second": {"r²SCAN+rVV10": [12.4, "at once", "at once"], "rev-vdW-DF2": ["at once", "at once", "at once"], "optB88-vdW": [11.3, 12.4, 13.1], "HSE06-D3(BJ)": [12.3, "at once", "at once"], "ωB97M-V": [11.9, 12.9, "at once"]}}, "log10_share_of_sites_taken_if_it_did_not_react": {"r²SCAN+rVV10": [-8.0, -9.0, -9.6], "rev-vdW-DF2": [-9.2, -9.9, -10.4], "optB88-vdW": [-6.9, -8.1, -8.8], "HSE06-D3(BJ)": [-8.0, -8.9, -9.6], "ωB97M-V": [-7.6, -8.6, -9.3], "spread": [2.3, 1.8, 1.6]}}, "reactions": [{"equation": "O–H* + ZnEt₂ → O–ZnEt* + C₂H₆", "vibrations": "estimated", "over_its_transition_state_from_the_bound_molecule": {"log10_prefactor_per_second_at_250_C": 9.8, "arrhenius_activation_energy_eV_at_250_C": {"r²SCAN+rVV10": 1.77, "rev-vdW-DF2": 2.05, "optB88-vdW": 2.01, "HSE06-D3(BJ)": 1.92, "ωB97M-V": 1.81}, "log10_rate_constant_per_second": {"r²SCAN+rVV10": [-11.3, -7.3, -4.5], "rev-vdW-DF2": [-14.6, -10.0, -6.8], "optB88-vdW": [-14.2, -9.6, -6.5], "HSE06-D3(BJ)": [-13.1, -8.7, -5.7], "ωB97M-V": [-11.8, -7.7, -4.9], "spread": [3.3, 2.7, 2.3]}}, "log10_reverse_rate_constant_per_second": {"r²SCAN+rVV10": [-16.8, -11.4, -7.7], "rev-vdW-DF2": [-17.5, -11.9, -8.1], "optB88-vdW": [-18.0, -12.3, -8.5], "HSE06-D3(BJ)": [-18.8, -13.0, -9.0], "ωB97M-V": [-19.3, -13.4, -9.4], "spread": [2.5, 2.0, 1.7]}, "desorption_of_its_by_product": {"log10_rate_constant_per_second": {"r²SCAN+rVV10": ["at once", "at once", "at once"], "rev-vdW-DF2": ["at once", "at once", "at once"], "optB88-vdW": [12.5, 13.0, "at once"], "HSE06-D3(BJ)": ["at once", "at once", "at once"], "ωB97M-V": ["at once", "at once", "at once"]}}, "log10_chance_that_a_colliding_molecule_reacts_before_it_leaves": {"r²SCAN+rVV10": [-23.7, -20.5, -18.4], "rev-vdW-DF2": [-28.2, -24.2, -21.4], "optB88-vdW": [-25.4, -22.0, -19.6], "HSE06-D3(BJ)": [-25.4, -22.0, -19.6], "ωB97M-V": [-23.8, -20.6, -18.5], "spread": [4.5, 3.7, 3.0]}, "log10_rate_per_site_per_second_if_it_were_the_only_reaction": {"r²SCAN+rVV10": [-19.3, -16.2, -14.1], "rev-vdW-DF2": [-23.8, -19.9, -17.2], "optB88-vdW": [-21.1, -17.7, -15.3], "HSE06-D3(BJ)": [-21.0, -17.6, -15.3], "ωB97M-V": [-19.4, -16.3, -14.2], "spread": [4.5, 3.7, 3.1]}}, {"equation": "[C₆H₆N]* + ZnEt₂ → Et* + [C₆H₆N]ZnEt, where the inhibitor's group is in square brackets", "vibrations": "estimated", "over_its_transition_state_from_the_bound_molecule": {"log10_prefactor_per_second_at_250_C": 10.8, "log10_rate_constant_per_second": {"r²SCAN+rVV10": [-19.2, -13.5, -9.6], "rev-vdW-DF2": [-21.4, -15.3, -11.1], "optB88-vdW": [-21.7, -15.5, -11.3], "HSE06-D3(BJ)": [-20.3, -14.4, -10.3], "ωB97M-V": [-17.2, -11.8, -8.2], "spread": [4.5, 3.7, 3.1]}}, "log10_rate_per_site_per_second_if_it_were_the_only_reaction": {"r²SCAN+rVV10": [-27.2, -22.4, -19.1], "rev-vdW-DF2": [-30.6, -25.2, -21.5], "optB88-vdW": [-28.6, -23.6, -20.1], "HSE06-D3(BJ)": [-28.3, -23.3, -19.9], "ωB97M-V": [-24.7, -20.4, -17.5], "spread": [5.9, 4.8, 4.0]}}]}}, "on_the_layer_with_one_molecule_missing": {"the_layer_alone": {"room_above_the_roomiest_site_Å": 3.0, "gap_eV": {"r²SCAN+rVV10": 2.18, "HSE06-D3(BJ)": 2.79}, "band_edges_from_the_vacuum_eV": {"r²SCAN+rVV10": {"highest_filled": -4.77, "lowest_empty": -2.59}, "HSE06-D3(BJ)": {"highest_filled": -5.15, "lowest_empty": -2.36}}, "dipole_e_Å": -0.55}, "binding": {"doubts": ["Some of these results are doubtful; see the notes after them."], "value": {"quantity": "adsorption energy of the whole precursor, which is negative where it binds", "eV": {"r²SCAN+rVV10": -0.62, "HSE06-D3(BJ)": -0.63, "optB88-vdW": -0.7, "rev-vdW-DF2": -0.49, "ωB97M-V": -0.67}, "agreement": "The slab's 5 methods with dispersion agree on the sign, and span 0.21 eV, or 34% of r²SCAN+rVV10's value."}, "held_by": "no bond or hydrogen bond, going by distances", "shortest_distances_Å": {"its Zn to an inhibitor's H": 2.71}, "height_of_its_Zn_above_the_undisturbed_layer's_highest_heavy_atom_Å": 1.0, "bader_charge_of_the_bound_molecule_e": -0.02, "notes_on_the_results": {"doubts": ["The bound precursor comes within 2.8 Å of its periodic image, so its energy includes that contact."]}}, "reactions": [{"sort": "exchange of its Et with the face's O–H", "equation": "O–H* + ZnEt₂ → O–ZnEt* + C₂H₆"}, {"sort": "an attack at the inhibitor's own N–H", "equation": "[C₆H₅N]H* + ZnEt₂ → [C₆H₅N]ZnEt* + C₂H₆", "outcome": "DFT converged a saddle. On the way in between the inhibitors, the potential found no hump that lay above both its own top of the reaction and a level 1.1 eV under the gas.", "doubts": ["Some of these results are doubtful; see the notes after them."], "values": [{"quantity": "energy of the saddle, from the layer and the gas apart", "eV": {"r²SCAN+rVV10": 0.78, "HSE06-D3(BJ)": 0.87, "optB88-vdW": 0.85, "rev-vdW-DF2": 1.04, "ωB97M-V": 0.83}, "agreement": "The slab's 5 methods with dispersion agree on the sign, and span 0.26 eV, or 33% of r²SCAN+rVV10's value."}, {"quantity": "barrier, from the bound precursor to the saddle", "eV": {"r²SCAN+rVV10": 1.41, "HSE06-D3(BJ)": 1.5, "optB88-vdW": 1.55, "rev-vdW-DF2": 1.53, "ωB97M-V": 1.5}, "agreement": "The slab's 5 methods with dispersion span 0.14 eV, or 10% of r²SCAN+rVV10's value."}, {"quantity": "reaction energy with all the products on the surface, from the layer and the gas apart", "eV": {"r²SCAN+rVV10": -0.97, "HSE06-D3(BJ)": -0.94, "optB88-vdW": -1.01, "rev-vdW-DF2": -0.77, "ωB97M-V": -1.1}, "agreement": "The slab's 5 methods with dispersion agree on the sign, and span 0.33 eV, or 34% of r²SCAN+rVV10's value."}, {"quantity": "reaction energy with its last product in the gas, from the layer and the gas apart", "eV": {"r²SCAN+rVV10": -0.78, "HSE06-D3(BJ)": -0.74, "optB88-vdW": -0.74, "rev-vdW-DF2": -0.6, "ωB97M-V": -0.85}, "agreement": "The slab's 5 methods with dispersion agree on the sign, and span 0.25 eV, or 32% of r²SCAN+rVV10's value."}], "states": [{"state": "the reaction's top", "energy_eV": 0.78, "lengths_Å": {"H111–C158": 1.5, "Zn156–N104": 2.09, "N104–H111": 1.3, "Zn156–C158": 2.2}, "height_of_its_Zn_above_the_undisturbed_layer's_highest_heavy_atom_Å": -1.2, "bonded_neighbours_Å": {"N104": "H111 1.30, C105 1.40, Al75 1.84, Zn156 2.09", "H111": "N104 1.30, Zn156 1.82", "Zn156": "H111 1.82, C165 1.96, C158 2.20, N104 2.09", "C158": "H163 1.10, H162 1.10, C157 1.54, Zn156 2.20"}, "bader_charges_e": {"N104": -1.6, "H111": 0.36, "Zn156": 0.96, "C158": -0.35}, "gap_eV": {"r²SCAN+rVV10": 1.98, "HSE06-D3(BJ)": 2.66}, "dipole_e_Å": -0.54}, {"state": "the products on the surface", "energy_eV": -0.97, "lengths_Å": {"H111–C158": 1.09, "Zn156–N104": 1.85, "N104–H111": 4.07, "Zn156–C158": 3.76}, "height_of_its_Zn_above_the_undisturbed_layer's_highest_heavy_atom_Å": -1.4, "bonded_neighbours_Å": {"N104": "C105 1.40, Al75 1.82, Zn156 1.85", "H111": "C158 1.09", "Zn156": "N104 1.85, C165 1.93", "C158": "H162 1.09, H111 1.09, H163 1.09, C157 1.52"}, "bader_charges_e": {"N104": -1.63, "H111": -0.02, "Zn156": 0.91, "C158": 0.05}, "gap_eV": {"r²SCAN+rVV10": 2.56, "HSE06-D3(BJ)": 3.22}, "dipole_e_Å": -0.42}, {"state": "the surface without what leaves", "energy_eV": -0.78, "lengths_Å": {"Zn156–N104": 1.84}, "height_of_its_Zn_above_the_undisturbed_layer's_highest_heavy_atom_Å": -1.5, "bonded_neighbours_Å": {"N104": "C105 1.40, Al75 1.82, Zn156 1.84", "Zn156": "N104 1.84, C165 1.92"}, "bader_charges_e": {"N104": -1.63, "Zn156": 0.9}, "gap_eV": {"r²SCAN+rVV10": 2.59, "HSE06-D3(BJ)": 3.27}, "dipole_e_Å": -0.38}], "notes_on_the_results": {"doubts": ["Its saddle wasn't followed down to the reactants and the products."]}}], "not_searched": ["The clean face's reaction ZnEt₂ → ZnEt* + Et* wasn't searched here."], "rates": {"celsius": [150, 250, 350], "gas_pressure_Pa": 10, "log10_collisions_with_a_site_per_second": [4.4, 4.3, 4.3], "the_whole_molecule": {"vibrations": "estimated", "entropy_of_adsorption_J_per_mol_K_at_250_C_and_1_bar": -170, "desorption": {"log10_prefactor_per_second_at_250_C": 17.0, "arrhenius_activation_energy_eV_at_250_C": {"r²SCAN+rVV10": 0.51, "optB88-vdW": 0.59, "HSE06-D3(BJ)": 0.52, "ωB97M-V": 0.56}, "log10_rate_constant_per_second": {"r²SCAN+rVV10": [10.9, 12.1, 12.8], "rev-vdW-DF2": [12.5, "at once", "at once"], "optB88-vdW": [9.9, 11.3, 12.2], "HSE06-D3(BJ)": [10.8, 12.0, 12.8], "ωB97M-V": [10.3, 11.6, 12.5], "spread": [2.6, null, null]}}, "log10_share_of_sites_taken_if_it_did_not_react": {"r²SCAN+rVV10": [-6.5, -7.7, -8.6], "rev-vdW-DF2": [-8.1, -9.1, -9.7], "optB88-vdW": [-5.6, -7.0, -7.9], "HSE06-D3(BJ)": [-6.4, -7.7, -8.5], "ωB97M-V": [-6.0, -7.3, -8.2], "spread": [2.5, 2.1, 1.8]}}, "reactions": [{"equation": "O–H* + ZnEt₂ → O–ZnEt* + C₂H₆"}, {"equation": "[C₆H₅N]H* + ZnEt₂ → [C₆H₅N]ZnEt* + C₂H₆, where the inhibitor's group is in square brackets", "vibrations": "estimated", "over_its_transition_state_from_the_bound_molecule": {"log10_prefactor_per_second_at_250_C": 11.8, "log10_rate_constant_per_second": {"r²SCAN+rVV10": [-3.5, -0.6, 1.4], "rev-vdW-DF2": [-4.9, -1.7, 0.4], "optB88-vdW": [-5.2, -2.0, 0.2], "HSE06-D3(BJ)": [-4.6, -1.5, 0.7], "ωB97M-V": [-4.7, -1.5, 0.6], "spread": [1.7, 1.4, 1.2]}}, "log10_rate_per_site_per_second_if_it_were_the_only_reaction": {"r²SCAN+rVV10": [-10.0, -8.3, -7.1], "rev-vdW-DF2": [-13.0, -10.8, -9.2], "optB88-vdW": [-10.8, -9.0, -7.7], "HSE06-D3(BJ)": [-11.0, -9.1, -7.8], "ωB97M-V": [-10.6, -8.8, -7.6], "spread": [3.0, 2.5, 2.1]}}]}}, "run_times": ["annealing of the layer with the learned potential PET-MAD and D3(BJ), 2 runs (155 to 166 atoms): 457 to 571 s each on 16 vCPUs (AMD EPYC).", "search for the precursor's poses on the layer with the learned potential PET-MAD and D3(BJ), 2 runs (170 to 181 atoms): 1,035 to 1,484 s each on 16 vCPUs (AMD EPYC).", "search for the precursor's reaction in the layer with the learned potential PET-MAD and D3(BJ), 4 runs (170 to 181 atoms): 3,455 to 4,454 s each on 16 vCPUs (AMD EPYC, Intel Xeon).", "r²SCAN+rVV10 relaxation of a molecule in the DFT code, with the learned potential PET-MAD choosing the steps, 2 runs (8 to 15 atoms): 22 to 30 s each on 8 vCPUs (AMD EPYC).", "r²SCAN+rVV10 single point of a molecule in the DFT code, with a search for lower electronic states, 2 runs (8 to 15 atoms): 32 to 36 s each on 8 vCPUs (AMD EPYC).", "r²SCAN+rVV10 relaxation, with the learned potential PET-MAD choosing the steps, 20 runs (155 to 181 atoms): 28 to 184 s each on 16 vCPUs (AMD EPYC, Intel Xeon).", "anneals by molecular dynamics, and relaxations with a learned potential, and not DFT, 6 runs (170 to 181 atoms): 147 to 170 s each on one shared H100.", "r²SCAN+rVV10 single point, with a search for lower electronic states, 16 runs (155 to 181 atoms): 74 to 611 s each on 16 vCPUs (AMD EPYC, Intel Xeon).", "r²SCAN+rVV10 search for a saddle in the DFT code, with the learned potential PET-MAD choosing the steps, 6 runs (170 to 181 atoms): 76 to 321 s each on 16 vCPUs (AMD EPYC, Intel Xeon).", "r²SCAN+rVV10 relaxation of a molecule in the DFT code, with the learned potential PET-MAD choosing the steps (21 atoms): 34 s on 16 vCPUs (AMD EPYC).", "r²SCAN+rVV10 single point of a molecule in the DFT code, with a search for lower electronic states (21 atoms): 54 s on 16 vCPUs (AMD EPYC).", "rev-vdW-DF2 single point, with a search for lower electronic states, 2 runs (155 to 166 atoms): 59 to 81 s each on 16 vCPUs (AMD EPYC, Intel Xeon).", "optB88-vdW single point, with a search for lower electronic states, 2 runs (155 to 166 atoms): 40 to 77 s each on 16 vCPUs (AMD EPYC).", "HSE06-D3(BJ) single point, with a search for lower electronic states (166 atoms): 16 s on one H200.", "ωB97M-V single point, with a search for lower electronic states (166 atoms): 27 s on one H200.", "rev-vdW-DF2 single point of a molecule in the DFT code, with a search for lower electronic states, 2 runs (8 to 15 atoms): 23 to 25 s each on 8 vCPUs (AMD EPYC).", "optB88-vdW single point of a molecule in the DFT code, with a search for lower electronic states, 2 runs (8 to 15 atoms): 23 to 24 s each on 8 vCPUs (AMD EPYC).", "HSE06-D3(BJ) single point of a molecule in the DFT code, with a search for lower electronic states, 2 runs (8 to 15 atoms): 26 to 33 s each on 8 vCPUs (AMD EPYC).", "ωB97M-V single point of a molecule in the DFT code, with a search for lower electronic states, 2 runs (8 to 15 atoms): 82 s each on 8 vCPUs (AMD EPYC, Intel Xeon).", "rev-vdW-DF2 single point of a molecule in the DFT code, with a search for lower electronic states (21 atoms): 42 s on 16 vCPUs (Intel Xeon).", "optB88-vdW single point of a molecule in the DFT code, with a search for lower electronic states (21 atoms): 58 s on 16 vCPUs (Intel Xeon).", "HSE06-D3(BJ) single point of a molecule in the DFT code, with a search for lower electronic states (21 atoms): 117 s on 16 vCPUs (Intel Xeon).", "ωB97M-V single point of a molecule in the DFT code, with a search for lower electronic states (21 atoms): 207 s on 16 vCPUs (Intel Xeon).", "rev-vdW-DF2 single points on 7 structures in the DFT code, with a search for lower electronic states, 2 runs (170 to 181 atoms): 312 to 420 s each on 16 vCPUs (AMD EPYC).", "optB88-vdW single points on 7 structures in the DFT code, with a search for lower electronic states, 2 runs (170 to 181 atoms): 386 to 674 s each on 16 vCPUs (AMD EPYC, Intel Xeon).", "HSE06-D3(BJ) single points on 7 structures in the DFT code, with a search for lower electronic states, 2 runs (170 to 181 atoms): 1,755 to 2,452 s each on 16 vCPUs (Intel Xeon).", "ωB97M-V single points on 7 structures in the DFT code, with a search for lower electronic states, 2 runs (170 to 181 atoms): 4,037 to 11,007 s each on 16 vCPUs (AMD EPYC).", "HSE06-D3(BJ) single point, with a search for lower electronic states (155 atoms): 156 s on 16 vCPUs (AMD EPYC).", "ωB97M-V single point, with a search for lower electronic states (155 atoms): 2,243 s on 16 vCPUs (Intel Xeon).", "r²SCAN+rVV10 force constants by finite differences in the DFT code, 3 runs (155 to 170 atoms): 174 to 1,862 s each on 16 vCPUs (AMD EPYC).", "r²SCAN+rVV10 force constants by finite differences in the DFT code (15 atoms): 476 s on 8 vCPUs (AMD EPYC)."]}